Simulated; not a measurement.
{"material": "R-3 Pd₂₀Te₇(10-11) on Pm-3m ScAl₃(111)", "family": "joints between two conductors", "design": {"substrate": "ScAl3", "film": "Pd20Te7", "fit": 1}, "method": "One abrupt interface between two stoichiometric slabs in vacuum, at 0 K, with the film strained to the substrate. Indices are on the axes of each space group's standard setting. Each crystal was relaxed beforehand in r²SCAN+rVV10 in VASP. The learned potential PET-MAD ranked its faces and endings, and with D3 chose the arrangement, and but for magnetic metals and some other magnets set the film's thinning and inner displacements and each slab's far face, which DFT holds as they are. r²SCAN+rVV10 in our DFT code (PAW, 480 eV, dipole correction) relaxed up to 6 Å on each side of the interface, and the same atoms of each slab alone, for up to three pairs of endings. The values are those of the pair with the highest work of separation less the cost of its two cuts, which is the potential's less what the bare slabs gain in DFT.", "check_against_measurements": {"summary": "The works were compared with published values for 30 pairs. The 6 pairs of solid elements, whose values rest on estimated surface energies, were 0.27 J/m² off (root mean square), but the 24 of a metal on a carbide, nitride or boride, mostly measured as liquid drops and then raised by 28% (the median by which the solid metals' calculated surface energies exceed their liquids' measured surface tensions), were 1.3 J/m² too high on average, and their differences hardly beat predicting none (1.15 against 1.26 J/m²). The work functions of 41 faces, nearly all of elements, were 0.31 eV off, and 0.11 eV too low on average. Works between other compounds, and the distance, are unchecked. About a fifth of the library was added after this comparison: most of its magnets, ordered alloys and semimetals, every crystal of over 24 atoms, and those with Pr, Nd or a noble gas.", "properties": {"work of separation": {"bar": "missed, with an error in a change of 1.18 J/m², against a bar of 0.45 and 1.44 for predicting no change", "least_change_taken_as_resolved": "1.45 J/m²"}, "contact potential": {"bar": "missed, with an error in a change of 0.41 eV, against a bar of 0.30 and 0.82 for predicting no change", "least_change_taken_as_resolved": "0.45 eV"}}}, "warnings": ["Only those faces of Pd₂₀Te₇ that have small cells were tried, so it may have one of lower energy.", "Nothing tests how far the two crystals would react in time, or whether this interface could be grown. Other faces, endings or oxygen contents can give very different values."], "caution": "Some of these results are doubtful; see the notes after them.", "substrate": {"formula": "ScAl3", "space_group": "Pm-3m", "lattice_lengths_A": [4.079, 4.079, 4.079], "face": "(111)", "cells_in_the_ending": 1, "outer_planes_before_relaxing": "ScAl₃, ScAl₃ at 2.4 Å", "on_the_relaxed_bare_face": "each element's outermost atom lies at a depth of 0.0 Å for Al and 0.2 Å for Sc", "bare_work_function_eV": 4.4}, "film": {"formula": "Pd20Te7", "space_group": "R-3", "lattice_lengths_A": [11.879, 11.879, 11.262], "face": "(10-11)", "cells_in_the_ending": 1, "outer_planes_before_relaxing": "Pd₂, Pd₂Te at 0.6 Å, Pd at 0.8 Å, Pd at 1.2 Å", "on_the_relaxed_bare_face": "each element's outermost atom lies at a depth of 0.0 Å for Te and 0.2 Å for Pd", "note": "The lattice lengths are the unstrained crystal's, and the bare levels the strained film's.", "bare_work_function_eV": 4.86}, "fit": "2 cells of Pd₂₀Te₇(10-11) on 4 of ScAl₃(111), with [10-1-2] along [1-21], in 115.3 Å² and 188 atoms; the film is strained by −1.7% and −2.9% in the plane and +3.3% along its normal", "values": {"work_of_separation_J_per_m2": 3.26, "shortest_distance_across_A": 2.39, "contact_potential_eV": 0.46}, "standard_errors": {}, "definitions": {"work_of_separation_J_per_m2": "The energy to part the interface into two relaxed slabs, with the film still strained.", "shortest_distance_across_A": "The shortest distance between an atom of the substrate and one of the film.", "contact_potential_eV": "The film's work function less the substrate's, on the bare faces that join."}, "search": ["the learned potential PET-MAD, with D3's dispersion, relaxed 48 placings of 3 pairs of endings, and has a work of separation of 3.38 J/m² for this one", "ScAl₃ ends, before relaxing and in one cell of its face, in ScAl₃, ScAl₃ at 2.4 Å", "Pd₂₀Te₇ ends, before relaxing and in one cell of its face, in Pd₂, Pd₂Te at 0.6 Å, Pd at 0.8 Å, Pd at 1.2 Å"], "other_endings": ["in the same DFT with Pd₂₀Te₇ ending in Pd₄Te, PdTe at 1.1 Å, Pd₂ at 1.8 Å, Pd₂Te at 2.4 Å, which ranks 0.32 J/m² behind: contact potential +0.41 eV and work of separation 2.90 J/m², with a bare work function of 4.81 eV for Pd₂₀Te₇ and Pd–Al nearest across (its joined cell's furthest atom, of Pd, moved 2.38 Å; less sure, for a rearranged joined cell and a rearranged bare slab)", "in the same DFT with Pd₂₀Te₇ ending in PdTe, Pd₄Te at 1.1 Å, PdTe at 2.1 Å, Pd₂ at 2.8 Å, which ranks 0.73 J/m² behind: contact potential +0.41 eV and work of separation 2.50 J/m², with a bare work function of 4.80 eV for Pd₂₀Te₇ and Pd–Al nearest across (its joined cell's furthest atom, of Pd, moved 1.26 Å; less sure, for a rearranged joined cell)"], "bonding": "shortest distance across 2.39 Å (Pd–Al, the film's atom first); contacts within 1.17 times their covalent radii and 0.7 Å of both atoms' shortest: Pd–Al 23.4 per nm² at 2.39–2.96 Å, Pd–Sc 6.9 per nm² at 2.72–2.99 Å, Te–Sc 2.6 per nm² at 2.94–3.29 Å", "structure": {"cell_A": [[0.0, 9.993, 0.0], [-11.538, 0.0, 0.0], [0.0, 0.0, 40.32]], "symbols": "Sc Al Al Al Sc Al Al Al Sc Al Al Al Sc Al Al Al Sc Al Al Al Sc Al Al Al Sc Al Al Al Sc Al Al Al Sc Al Al Al Sc Al Al Al Sc Al Al Al Sc Al Al Al Sc Al Al Al Sc Al Al Al Sc Al Al Al Sc Al Al Al Sc Al Al Al Sc Al Al Al Sc Al Al Al Sc Al Al Al Pd Te Pd Pd Te Pd Pd Te Pd Pd Pd Te Pd Pd Pd Pd Te Pd Pd Te Pd Pd Pd Pd Te Pd Pd Pd Te Pd Pd Te Pd Pd Te Pd Pd Pd Te Pd Pd Pd Pd Te Pd Pd Te Pd Pd Pd Pd Te Pd Pd Pd Te Pd Pd Te Pd Pd Te Pd Pd Pd Te Pd Pd Pd Pd Te Pd Pd Te Pd Pd Pd Pd Te Pd Pd Pd Te Pd Pd Te Pd Pd Te Pd Pd Pd Te Pd Pd Pd Pd Te Pd Pd Te Pd Pd Pd Pd Te Pd Pd", "substrate_atoms": 80, "positions_from_the_learned_potential_A": [[-5.77, 3.33, 7.22], [-1.46, 0.85, 7.13], [-2.89, 3.31, 7.13], [-4.31, 0.85, 7.13], [-5.77, 0.0, 9.59], [-4.32, 2.49, 9.53], [-2.89, 0.01, 9.53], [-7.22, 2.49, 9.53], [-2.88, 1.67, 11.91], [-7.21, 4.16, 11.91], [-5.77, 1.67, 11.91], [-4.33, 4.16, 11.91], [-5.76, 3.34, 14.18], [-1.44, 0.85, 14.3], [-2.89, 3.32, 14.25], [-4.33, 0.82, 14.27], [-5.71, 0.01, 16.72], [-4.38, 2.53, 16.5], [-2.79, 9.91, 16.6], [-7.18, 2.48, 16.46], [-8.66, 8.33, 7.22], [-4.35, 5.84, 7.13], [-5.77, 8.3, 7.13], [-7.2, 5.84, 7.13], [-8.66, 5.0, 9.59], [-7.2, 7.49, 9.53], [-5.77, 5.01, 9.53], [-10.11, 7.49, 9.53], [-5.77, 6.66, 11.91], [-10.1, 9.16, 11.91], [-8.65, 6.66, 11.91], [-7.21, 9.16, 11.91], [-8.64, 8.32, 14.3], [-4.34, 5.84, 14.23], [-5.77, 8.34, 14.28], [-7.25, 5.83, 14.34], [-8.7, 4.89, 16.89], [-7.21, 7.48, 16.99], [-5.79, 5.0, 16.53], [-10.02, 7.42, 16.63], [-0.0, 3.33, 7.22], [-7.23, 0.85, 7.13], [-8.66, 3.31, 7.13], [-10.08, 0.85, 7.13], [-0.0, 0.0, 9.59], [-10.09, 2.49, 9.53], [-8.66, 0.01, 9.53], [-1.46, 2.49, 9.53], [-8.65, 1.67, 11.91], [-1.44, 4.16, 11.91], [-0.0, 1.67, 11.91], [-10.1, 4.16, 11.91], [-0.04, 3.34, 14.26], [-7.19, 0.82, 14.29], [-8.66, 3.39, 14.25], [-10.11, 0.8, 14.2], [-11.47, 9.96, 16.59], [-9.98, 2.38, 16.33], [-8.6, 9.97, 16.65], [-1.52, 2.44, 16.93], [-2.89, 8.33, 7.22], [-10.12, 5.84, 7.13], [-0.0, 8.3, 7.13], [-1.43, 5.84, 7.13], [-2.89, 5.0, 9.59], [-1.43, 7.49, 9.53], [-0.0, 5.01, 9.53], [-4.34, 7.49, 9.53], [0.0, 6.66, 11.91], [-4.33, 9.16, 11.91], [-2.88, 6.66, 11.91], [-1.44, 9.16, 11.91], [-2.87, 8.35, 14.18], [-10.09, 5.81, 14.37], [-11.51, 8.33, 14.24], [-1.43, 5.84, 14.28], [-2.93, 4.98, 16.52], [-1.46, 7.51, 16.5], [-0.08, 5.07, 16.79], [-4.32, 7.44, 16.46], [-9.46, 1.55, 32.77], [-0.3, 2.54, 33.19], [-10.07, 4.26, 32.13], [-8.04, 6.17, 32.07], [-7.47, 3.33, 32.29], [-6.87, 0.62, 32.07], [-4.84, 2.33, 31.9], [-8.97, 9.24, 31.46], [-5.67, 5.05, 31.07], [-9.44, 1.91, 30.16], [-0.48, 2.87, 30.52], [-5.02, 0.4, 29.94], [-3.15, 2.29, 29.54], [-8.29, 4.47, 29.84], [-6.32, 2.62, 29.49], [-7.57, 9.98, 29.27], [-6.58, 6.08, 28.6], [-10.21, 9.56, 28.5], [-10.6, 3.69, 27.98], [-8.41, 2.14, 27.86], [-7.51, 8.19, 27.27], [-8.75, 5.61, 26.98], [-6.66, 3.78, 26.83], [-6.14, 1.0, 26.86], [-4.22, 2.87, 26.46], [-8.85, 0.36, 26.04], [-11.51, 1.34, 25.98], [-9.24, 3.16, 25.52], [-5.95, 8.94, 25.24], [-4.34, 0.87, 24.45], [-8.12, 7.78, 24.38], [-7.49, 5.01, 24.32], [-6.87, 2.25, 24.28], [-4.87, 4.16, 24.2], [-9.0, 1.08, 23.33], [-11.53, 1.88, 23.18], [-9.25, 3.64, 22.58], [-6.42, 9.74, 22.8], [-5.07, 2.11, 22.19], [-8.97, 9.05, 21.65], [-2.6, 1.24, 21.87], [-6.38, 4.4, 21.81], [-7.41, 1.67, 20.99], [-6.61, 7.9, 20.91], [-10.17, 1.5, 20.74], [-4.98, 0.16, 20.38], [-8.35, 4.02, 19.98], [-7.5, 9.56, 18.91], [-3.42, 1.38, 18.39], [-6.54, 5.6, 18.79], [-5.99, 2.05, 18.57], [-10.22, 9.29, 19.17], [-8.68, 1.95, 18.33], [-11.07, 3.17, 18.3], [-3.69, 6.55, 32.77], [-6.07, 7.53, 33.19], [-4.3, 9.25, 32.13], [-2.27, 1.18, 32.07], [-1.7, 8.33, 32.29], [-1.1, 5.61, 32.07], [-10.61, 7.33, 31.9], [-3.21, 4.25, 31.46], [-11.44, 0.06, 31.07], [-3.67, 6.91, 30.16], [-6.25, 7.87, 30.52], [-10.79, 5.4, 29.94], [-8.92, 7.29, 29.54], [-2.52, 9.46, 29.84], [-0.55, 7.62, 29.49], [-1.8, 4.98, 29.27], [-0.81, 1.09, 28.6], [-4.44, 4.56, 28.5], [-4.83, 8.68, 27.98], [-2.64, 7.13, 27.86], [-1.74, 3.19, 27.27], [-2.98, 0.62, 26.98], [-0.89, 8.78, 26.83], [-0.37, 6.0, 26.86], [-9.99, 7.86, 26.46], [-3.08, 5.36, 26.04], [-5.74, 6.33, 25.98], [-3.47, 8.15, 25.52], [-0.18, 3.95, 25.24], [-10.11, 5.86, 24.45], [-2.35, 2.78, 24.38], [-1.72, 0.02, 24.32], [-1.1, 7.24, 24.28], [-10.64, 9.16, 24.2], [-3.23, 6.07, 23.34], [-5.74, 6.89, 23.23], [-3.47, 8.63, 22.61], [-0.59, 4.72, 22.78], [-10.86, 7.09, 22.19], [-3.16, 4.0, 21.72], [-8.43, 6.26, 21.88], [-0.48, 9.4, 21.7], [-1.63, 6.66, 20.99], [-0.82, 2.96, 20.84], [-4.46, 6.32, 20.79], [-10.69, 5.16, 20.32], [-2.62, 9.06, 20.07], [-1.64, 4.65, 18.93], [-8.85, 6.96, 18.92], [-0.91, 0.87, 19.07], [-0.09, 6.97, 18.45], [-4.28, 4.21, 19.11], [-2.87, 6.98, 18.48], [-5.3, 8.06, 18.58]], "relaxed_positions_A": [[-5.77, 3.33, 7.22], [-1.46, 0.85, 7.13], [-2.89, 3.31, 7.13], [-4.31, 0.85, 7.13], [-5.77, 0.0, 9.59], [-4.32, 2.49, 9.53], [-2.89, 0.01, 9.53], [-7.22, 2.49, 9.53], [-2.88, 1.67, 11.91], [-7.21, 4.16, 11.91], [-5.77, 1.67, 11.91], [-4.33, 4.16, 11.91], [-5.77, 3.34, 14.22], [-1.44, 0.85, 14.3], [-2.9, 3.33, 14.27], [-4.34, 0.83, 14.26], [-5.71, -0.0, 16.72], [-4.4, 2.53, 16.53], [-2.81, 9.94, 16.55], [-7.19, 2.46, 16.5], [-8.66, 8.33, 7.22], [-4.35, 5.84, 7.13], [-5.77, 8.3, 7.13], [-7.2, 5.84, 7.13], [-8.66, 5.0, 9.59], [-7.2, 7.49, 9.53], [-5.77, 5.01, 9.53], [-10.11, 7.49, 9.53], [-5.77, 6.66, 11.91], [-10.1, 9.16, 11.91], [-8.65, 6.66, 11.91], [-7.21, 9.16, 11.91], [-8.64, 8.32, 14.33], [-4.35, 5.85, 14.25], [-5.77, 8.34, 14.28], [-7.24, 5.84, 14.34], [-8.7, 4.88, 16.86], [-7.23, 7.48, 17.02], [-5.81, 4.98, 16.55], [-10.03, 7.42, 16.65], [-0.0, 3.33, 7.22], [-7.23, 0.85, 7.13], [-8.66, 3.31, 7.13], [-10.08, 0.85, 7.13], [-0.0, 0.0, 9.59], [-10.09, 2.49, 9.53], [-8.66, 0.01, 9.53], [-1.46, 2.49, 9.53], [-8.65, 1.67, 11.91], [-1.44, 4.16, 11.91], [0.0, 1.67, 11.91], [-10.1, 4.16, 11.91], [-0.04, 3.34, 14.28], [-7.21, 0.82, 14.3], [-8.66, 3.38, 14.25], [-10.12, 0.8, 14.22], [-11.48, 9.96, 16.64], [-9.98, 2.36, 16.34], [-8.6, 9.95, 16.68], [-1.51, 2.46, 16.96], [-2.89, 8.33, 7.22], [-10.12, 5.84, 7.13], [-0.0, 8.3, 7.13], [-1.43, 5.84, 7.13], [-2.89, 5.0, 9.59], [-1.43, 7.49, 9.53], [-0.0, 5.01, 9.53], [-4.34, 7.49, 9.53], [0.0, 6.66, 11.91], [-4.33, 9.16, 11.91], [-2.88, 6.66, 11.91], [-1.44, 9.16, 11.91], [-2.87, 8.35, 14.2], [-10.09, 5.81, 14.36], [-11.52, 8.33, 14.25], [-1.44, 5.84, 14.29], [-2.95, 4.99, 16.55], [-1.48, 7.51, 16.52], [-0.08, 5.07, 16.8], [-4.31, 7.46, 16.47], [-9.46, 1.52, 32.82], [-0.3, 2.51, 33.24], [-10.08, 4.22, 32.18], [-8.04, 6.14, 32.12], [-7.47, 3.3, 32.34], [-6.87, 0.58, 32.12], [-4.84, 2.3, 31.95], [-8.98, 9.21, 31.51], [-5.67, 5.02, 31.12], [-9.44, 1.88, 30.2], [-0.48, 2.84, 30.57], [-5.02, 0.37, 29.99], [-3.16, 2.26, 29.59], [-8.3, 4.43, 29.89], [-6.32, 2.59, 29.53], [-7.58, 9.95, 29.32], [-6.58, 6.05, 28.65], [-10.21, 9.52, 28.55], [-10.61, 3.65, 28.02], [-8.42, 2.1, 27.91], [-7.51, 8.16, 27.32], [-8.75, 5.58, 27.03], [-6.66, 3.75, 26.87], [-6.15, 0.97, 26.9], [-4.22, 2.83, 26.5], [-8.85, 0.33, 26.08], [-11.51, 1.31, 26.03], [-9.24, 3.12, 25.57], [-5.96, 8.91, 25.29], [-4.35, 0.84, 24.5], [-8.12, 7.75, 24.43], [-7.49, 4.98, 24.37], [-6.87, 2.21, 24.32], [-4.87, 4.13, 24.24], [-9.0, 1.06, 23.39], [-11.5, 1.92, 23.24], [-9.22, 3.63, 22.61], [-6.43, 9.73, 22.83], [-5.08, 2.11, 22.25], [-8.94, 9.02, 21.69], [-2.63, 1.27, 21.84], [-6.38, 4.4, 21.83], [-7.42, 1.69, 21.0], [-6.59, 7.88, 20.94], [-10.19, 1.41, 20.8], [-4.99, 0.14, 20.41], [-8.38, 4.03, 20.02], [-7.51, 9.58, 18.98], [-3.38, 1.37, 18.39], [-6.54, 5.56, 18.81], [-5.99, 2.02, 18.6], [-10.2, 9.27, 19.2], [-8.71, 1.92, 18.36], [-11.05, 3.21, 18.3], [-3.69, 6.52, 32.82], [-6.07, 7.5, 33.24], [-4.31, 9.22, 32.18], [-2.27, 1.15, 32.12], [-1.7, 8.29, 32.34], [-1.1, 5.58, 32.12], [-10.61, 7.3, 31.95], [-3.21, 4.22, 31.51], [-11.44, 0.03, 31.12], [-3.67, 6.88, 30.2], [-6.25, 7.84, 30.57], [-10.79, 5.37, 29.99], [-8.93, 7.26, 29.59], [-2.53, 9.43, 29.89], [-0.55, 7.58, 29.53], [-1.81, 4.95, 29.32], [-0.81, 1.06, 28.65], [-4.44, 4.53, 28.55], [-4.84, 8.65, 28.02], [-2.65, 7.1, 27.91], [-1.74, 3.16, 27.32], [-2.98, 0.58, 27.03], [-0.89, 8.75, 26.87], [-0.38, 5.97, 26.9], [-9.99, 7.83, 26.5], [-3.08, 5.33, 26.08], [-5.74, 6.3, 26.03], [-3.47, 8.12, 25.57], [-0.19, 3.92, 25.29], [-10.12, 5.83, 24.5], [-2.35, 2.75, 24.43], [-1.73, -0.01, 24.37], [-1.1, 7.21, 24.32], [-10.64, 9.13, 24.24], [-3.23, 6.05, 23.39], [-5.72, 6.91, 23.27], [-3.45, 8.63, 22.63], [-0.61, 4.74, 22.81], [-10.88, 7.1, 22.24], [-3.15, 4.0, 21.74], [-8.44, 6.25, 21.89], [-0.54, 9.42, 21.83], [-1.65, 6.7, 21.0], [-0.79, 2.96, 20.88], [-4.46, 6.27, 20.81], [-10.72, 5.18, 20.33], [-2.62, 9.08, 20.1], [-1.65, 4.64, 18.95], [-8.86, 6.92, 18.93], [-0.87, 0.86, 19.09], [-0.1, 7.0, 18.44], [-4.28, 4.18, 19.13], [-2.9, 6.95, 18.49], [-5.32, 8.04, 18.58]], "largest_force_eV_per_A": 0.019}, "notes_on_the_results": {"warnings": ["The joined cell has rearranged, moving an atom of Pd in Pd₂₀Te₇ by 1.4 Å, and another search could end elsewhere."]}, "run_times": ["structure search with the learned potential PET-MAD and D3 (188 atoms): 521 s on 16 vCPUs (AMD EPYC).", "r²SCAN+rVV10 relaxation of a slab in our DFT code, 7 runs (80 to 188 atoms): 77 to 796 s each on 16 vCPUs (Intel Xeon).", "r²SCAN+rVV10 single point of a slab in our DFT code, 3 runs (188 atoms): 329 to 461 s each on 60 vCPUs (Intel Xeon).", "r²SCAN+rVV10 single point of a slab in our DFT code, 4 runs (80 to 108 atoms): 101 to 772 s each on 16 vCPUs (Intel Xeon)."]}